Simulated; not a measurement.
{"formula": "FeSc(AsO4)2", "space_group": "I-4m2", "property": "altermagnetism and spin splitting", "method": {"name": "r²SCAN+U (U = 2.5 eV on Fe)", "program": "dft", "known_error": "Its classing of a given order agreed with a second analysis for all 137 antiferromagnets in our tests, so it is as sure as the calculated order and structure."}, "notes": ["The remaining notes are on the crystal's structure and ground state.", "In our tests on oxides, the gap in r²SCAN with a U missed measured ones by 0.5 eV on average, and was about as often too wide as too narrow.", "r²SCAN+U can choose the wrong magnetic order, or give one to a crystal that really has none."], "values": {"is_altermagnet": false, "largest_spin_moment_within_a_sphere_μB": 4.12}, "structure": {"cell": {"a": 6.626, "c": 6.107}, "sites": [["Fe", "2a", 0, 0, 0], ["Sc", "2c", 0, 0.5, 0.25], ["As", "2b", 0, 0, 0.5], ["As", "2d", 0, 0.5, 0.75], ["O", "8i", 0.1871, 0, 0.6855], ["O", "8i", 0.3095, 0, 0.0656]], "relaxed_in": "r²SCAN+U (U = 2.5 eV on Fe)", "starting_structure": "a calculated one from the Alexandria database"}, "ground_state": {"method": "r²SCAN+U", "program": "dft", "energy_above_hull_meV_per_atom": 54, "magnetic_order": "antiferromagnetic"}, "notes_on_the_results": {"notes": ["In the calculated order, spins are opposed in half of the Fe–Fe pairs at 5.59 Å and in none at 6.11 Å. The real crystal's pattern can be another.", "It isn't an altermagnet, since a translation takes one spin's atoms to the other's, which makes the two spins' bands the same at every k-point. None of the orders that were searched is one."]}}